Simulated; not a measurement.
{"material": "Pd₃B on SiGe(110)", "family": "metallic compounds on silicon and germanium", "design": {"semiconductor": "SiGe", "face": "(110)", "contact": "Pd3B"}, "name": "Pd₃B on SiGe(110)", "semiconductor": "SiGe", "semiconductor_face": "(110)", "contact": "Pd3B", "contact_structure": "relaxed from COD 1511295", "contact_space_group": "Pnma", "spin": "none, so any magnetic order is left out", "terminating_element": null, "segregated_element": null, "method": "Periodic cells of alternating semiconductor and contact, each with two interfaces and its own orientation of the contact, which takes the strain. The learned potential PET-MAD chose each cell's endings and arrangement. Our DFT code then relaxed all but the semiconductor's middle in r²SCAN (PAW, 480 eV). A barrier joins r²SCAN's Fermi level to the bulk's HSE06 band edges through the electrostatic potential in that middle, with spin–orbit coupling in the valence edge. It and the interface energy are means of the cell's two interfaces. The interface energy is against the bulk semiconductor and the strained contact, whose strain energy is the learned potential's, at the chemical potentials given, which are in the middle of any range that is left free, and against the pure element for any added atoms. That with no reservoir has each cell at the potentials that favour it least, of those that the two crystals allow. A relaxation has settled once its forces are under 0.12 eV/Å and the next step promises under 0.03 eV, or once they are under 0.35 eV/Å and two steps have gained under 0.03 eV.", "check_against_measurements": {"summary": "This method failed its comparison with measurements on such contacts. Against published barriers of 12 compound contacts on Si and Ge, half of them sputtered nitrides and most with one reading, it was 0.30 eV off (root mean square). The difference between two contacts was 0.36 eV off, which is worse than the 0.26 eV of predicting none, and had the right sign in only 7 of 18 pairs that differ by 0.2 eV or more. Three of the nitrides, including the worst miss, had an amorphous layer at the interface, which the calculation lacks, but it fails without them too. SiGe and interface energies are unchecked. So these values are this method's, and aren't known to be a real contact's.", "properties": {}}, "notes": ["every interface is clean and at 0 K; the search lets the outer 3 to 4 Å of each crystal mix, which for a reactive metal can take up most or all of the contact, as that may be only 11 Å thick", "the search is short and can miss the lowest arrangement, and the barriers have no image lowering or band bending", "the k-mesh is shifted to leave out the zone's centre, so states at a band's very edge aren't sampled; a negative barrier means that the Fermi level lies in the band, and its size is rough", "VASP supplied the band edges' small steps from the k-mesh to the true extrema, and the spin–orbit shift", "SiGe is an ordered crystal, which stands for the alloy with equal parts"], "caution": "Some of these results are doubtful; see the notes after them.", "electron_barrier_eV": 0.72, "hole_barrier_eV": 0.32, "hse06_band_gap_eV": 1.03, "interface_energy_J_per_m2": -0.48, "interface_energy_with_no_reservoir_J_per_m2": -0.18, "values_are": "means over the cells", "cells_without_a_result": 0, "barrier_standard_error_eV": 0.1, "barrier_standard_error_is": "from the 0.14 eV by which such a contact's cells usually scatter", "chemical_potentials_against_the_elements_eV": {"Si": 0.01, "Ge": 0.01, "Pd": -0.18, "B": -0.56}, "cells": [{"contact_face": "(001)", "contact_strains_percent": [2.7, 1.1], "area_angstrom2": 43.5, "formula": "B12Ge26Pd45Si26", "electron_barrier_eV": 0.68, "hole_barrier_eV": 0.35, "interface_energy_J_per_m2": -0.56, "k_mesh": [6, 4, 1], "largest_force_eV_per_angstrom": 0.058, "relaxation_settled": true, "thickest_mixed_layer_angstrom": 2.6, "contact_atoms": 57, "contact_atoms_over_3.6_angstrom_from_the_semiconductors": 28, "structure_from_the_learned_potential": {"lattice_angstrom": [[0.0, 5.545, 0.0], [-7.841, 0.0, 0.0], [-1.1, -2.335, 41.986]], "species": ["Pd", "Pd", "Pd", "B", "Pd", "Pd", "Pd", "B", "Si", "Si", "Pd", "Pd", "Pd", "Pd", "Pd", "Pd", "Pd", "Ge", "Pd", "Ge", "Si", "Si", "Ge", "Ge", "Ge", "Si", "Ge", "Si", "Si", "Si", "Ge", "Ge", "Si", "Si", "Ge", "Ge", "Si", "Si", "Ge", "Ge", "Si", "Si", "Ge", "Ge", "Si", "Si", "Ge", "Ge", "Si", "Si", "Ge", "Ge", "Si", "Si", "Ge", "Ge", "Ge", "Ge", "Si", "Si", "Si", "Ge", "Ge", "Si", "Ge", "Pd", "Ge", "Pd", "Pd", "Pd", "Si", "Si", "Pd", "Pd", "Pd", "B", "B", "Pd", "Pd", "Pd", "Pd", "Pd", "Pd", "B", "B", "Pd", "Pd", "Pd", "Pd", "Pd", "Pd", "B", "B", "Pd", "Pd", "Pd", "Pd", "Pd", "Pd", "B", "B", "Pd", "Pd", "Pd", "Pd", "Pd", "Pd", "B", "B"], "cartesian_positions_angstrom": [[-1.506, 3.527, -16.816], [-6.859, 1.931, -16.587], [-4.018, 1.907, -16.616], [-5.41, 3.362, -16.191], [-6.861, 4.806, -15.926], [-3.922, 4.776, -15.862], [-1.51, 0.817, -15.819], [-1.949, 4.432, -15.005], [-3.462, 1.306, -14.278], [-7.315, 0.886, -14.224], [-5.508, 2.664, -14.215], [-0.494, 3.096, -14.175], [-5.26, 5.442, -13.504], [-3.042, 3.611, -13.372], [-1.571, 0.491, -13.061], [-7.461, 4.465, -11.934], [-6.88, 1.725, -11.914], [-1.389, 2.759, -11.728], [-3.886, 1.552, -11.618], [-5.074, 3.761, -11.639], [-7.831, 0.021, -9.959], [-4.074, 5.333, -9.908], [-2.033, 1.269, -9.772], [-5.842, 1.354, -9.655], [-0.009, 4.167, -7.935], [-1.963, 2.742, -7.865], [-3.895, 4.144, -7.822], [-5.878, 2.815, -7.801], [-3.912, 0.012, -5.884], [-0.006, -0.03, -5.919], [-5.891, 1.379, -5.876], [-1.944, 1.389, -5.879], [-1.96, 2.772, -3.921], [-5.881, 2.772, -3.921], [-3.921, 4.158, -3.921], [0.0, 4.158, -3.921], [0.0, 0.0, -1.96], [-3.921, 0.0, -1.96], [-1.96, 1.386, -1.96], [-5.881, 1.386, -1.96], [-5.881, 2.772, 0.0], [-1.96, 2.772, 0.0], [0.0, 4.158, 0.0], [-3.921, 4.158, 0.0], [-3.921, 0.0, 1.96], [0.0, 0.0, 1.96], [-5.881, 1.386, 1.96], [-1.96, 1.386, 1.96], [-1.96, 2.772, 3.921], [-5.881, 2.772, 3.921], [-3.921, 4.158, 3.921], [0.0, 4.158, 3.921], [-0.001, 0.014, 5.876], [-3.937, -0.025, 5.909], [-1.981, 1.379, 5.883], [-5.874, 1.391, 5.884], [-7.838, 4.131, 7.798], [-3.944, 4.172, 7.912], [-5.892, 2.744, 7.874], [-1.98, 2.8, 7.826], [-0.153, 5.361, 9.848], [-1.979, 1.376, 9.726], [-5.934, 1.284, 9.791], [-3.926, 5.528, 9.942], [-5.487, 2.745, 11.853], [-7.864, 1.542, 11.554], [-1.314, 3.74, 11.344], [-2.769, 1.611, 12.239], [-3.673, 4.488, 11.976], [-6.558, 4.612, 13.184], [-4.59, 0.619, 13.539], [-0.981, 0.538, 13.611], [-4.291, 3.041, 14.175], [-1.412, 3.628, 13.806], [-6.728, 1.8, 14.008], [-3.054, 4.668, 14.681], [-6.513, 3.57, 15.271], [-2.626, 1.1, 15.347], [-5.098, -0.37, 15.658], [-7.879, -0.357, 15.662], [-8.088, 2.45, 16.326], [-5.339, 2.284, 16.544], [-2.628, 3.899, 16.534], [-6.847, 0.851, 17.099], [-2.569, 1.996, 17.571], [-6.5, 4.44, 18.011], [-3.92, 0.416, 18.079], [-1.185, 0.445, 18.056], [-1.2, 3.204, 18.833], [-3.977, 3.17, 18.823], [-6.522, 1.664, 18.992], [-2.582, 4.766, 19.309], [-6.53, 3.611, 20.029], [-2.579, 1.16, 20.426], [-5.119, -0.365, 20.478], [-7.909, -0.364, 20.5], [-7.901, 2.416, 21.257], [-5.122, 2.425, 21.246], [-2.597, 3.938, 21.289], [-6.506, 0.835, 21.652], [-2.578, 2.01, 22.42], [-6.504, 4.462, 22.81], [-3.98, 0.429, 22.882], [-1.193, 0.434, 22.905], [-1.207, 3.236, 23.623], [-3.967, 3.214, 23.628], [-6.489, 1.686, 23.742], [-2.606, 4.801, 24.084], [-6.6, 3.619, 24.7]]}, "structure_relaxed_in_r2scan": {"lattice_angstrom": [[0.0, 5.545, 0.0], [-7.841, 0.0, 0.0], [-1.123, -2.371, 41.96]], "species": ["Pd", "Pd", "Pd", "B", "Pd", "Pd", "Pd", "B", "Si", "Si", "Pd", "Pd", "Pd", "Pd", "Pd", "Pd", "Pd", "Ge", "Pd", "Ge", "Si", "Si", "Ge", "Ge", "Ge", "Si", "Ge", "Si", "Si", "Si", "Ge", "Ge", "Si", "Si", "Ge", "Ge", "Si", "Si", "Ge", "Ge", "Si", "Si", "Ge", "Ge", "Si", "Si", "Ge", "Ge", "Si", "Si", "Ge", "Ge", "Si", "Si", "Ge", "Ge", "Ge", "Ge", "Si", "Si", "Si", "Ge", "Ge", "Si", "Ge", "Pd", "Ge", "Pd", "Pd", "Pd", "Si", "Si", "Pd", "Pd", "Pd", "B", "B", "Pd", "Pd", "Pd", "Pd", "Pd", "Pd", "B", "B", "Pd", "Pd", "Pd", "Pd", "Pd", "Pd", "B", "B", "Pd", "Pd", "Pd", "Pd", "Pd", "Pd", "B", "B", "Pd", "Pd", "Pd", "Pd", "Pd", "Pd", "B", "B"], "cartesian_positions_angstrom": [[-1.484, 3.564, -16.839], [-6.822, 1.948, -16.59], [-3.985, 1.932, -16.569], [-5.402, 3.368, -16.152], [-6.847, 4.832, -15.96], [-3.912, 4.79, -15.887], [-1.487, 0.818, -15.855], [-1.915, 4.441, -15.019], [-3.475, 1.194, -14.245], [-7.29, 0.929, -14.266], [-5.459, 2.649, -14.167], [-0.446, 3.144, -14.186], [-5.304, 5.394, -13.502], [-3.016, 3.625, -13.425], [-1.516, 0.489, -13.092], [-7.475, 4.433, -11.898], [-6.932, 1.682, -11.924], [-1.404, 2.758, -11.739], [-3.876, 1.516, -11.666], [-5.105, 3.715, -11.588], [-7.845, 0.043, -9.947], [-4.1, 5.308, -9.87], [-2.059, 1.265, -9.759], [-5.837, 1.352, -9.657], [-0.028, 4.166, -7.94], [-1.99, 2.742, -7.842], [-3.905, 4.154, -7.773], [-5.883, 2.825, -7.811], [-3.92, 0.035, -5.861], [-0.014, -0.03, -5.92], [-5.906, 1.381, -5.884], [-1.948, 1.385, -5.87], [-1.96, 2.772, -3.921], [-5.881, 2.772, -3.921], [-3.921, 4.158, -3.921], [0.0, 4.158, -3.921], [0.0, 0.0, -1.96], [-3.921, 0.0, -1.96], [-1.96, 1.386, -1.96], [-5.881, 1.386, -1.96], [-5.881, 2.772, 0.0], [-1.96, 2.772, 0.0], [0.0, 4.158, 0.0], [-3.921, 4.158, 0.0], [-3.921, 0.0, 1.96], [0.0, 0.0, 1.96], [-5.881, 1.386, 1.96], [-1.96, 1.386, 1.96], [-1.96, 2.772, 3.921], [-5.881, 2.772, 3.921], [-3.921, 4.158, 3.921], [0.0, 4.158, 3.921], [0.002, 0.026, 5.864], [-3.938, -0.023, 5.904], [-1.984, 1.376, 5.882], [-5.872, 1.387, 5.876], [-7.828, 4.143, 7.776], [-3.953, 4.174, 7.905], [-5.899, 2.738, 7.858], [-1.976, 2.816, 7.806], [-0.198, 5.335, 9.839], [-1.987, 1.382, 9.713], [-5.933, 1.292, 9.796], [-3.936, 5.527, 9.934], [-5.54, 2.809, 11.841], [-7.87, 1.543, 11.525], [-1.401, 3.7, 11.272], [-2.784, 1.607, 12.237], [-3.706, 4.505, 12.003], [-6.539, 4.633, 13.279], [-4.558, 0.627, 13.604], [-0.949, 0.58, 13.619], [-4.251, 3.015, 14.203], [-1.426, 3.685, 13.764], [-6.719, 1.843, 13.966], [-3.062, 4.694, 14.704], [-6.516, 3.564, 15.327], [-2.59, 1.092, 15.412], [-5.089, -0.389, 15.711], [-7.88, -0.343, 15.69], [-8.057, 2.456, 16.325], [-5.331, 2.276, 16.551], [-2.618, 3.897, 16.539], [-6.837, 0.838, 17.115], [-2.577, 1.994, 17.634], [-6.496, 4.419, 18.04], [-3.921, 0.415, 18.112], [-1.175, 0.451, 18.07], [-1.194, 3.201, 18.828], [-3.968, 3.175, 18.827], [-6.512, 1.64, 18.992], [-2.559, 4.781, 19.313], [-6.518, 3.597, 20.054], [-2.566, 1.193, 20.415], [-5.122, -0.373, 20.478], [-7.906, -0.376, 20.502], [-7.884, 2.401, 21.243], [-5.104, 2.421, 21.227], [-2.59, 3.968, 21.272], [-6.486, 0.827, 21.633], [-2.602, 2.026, 22.404], [-6.503, 4.438, 22.796], [-3.982, 0.432, 22.863], [-1.203, 0.442, 22.881], [-1.207, 3.241, 23.569], [-3.976, 3.226, 23.595], [-6.49, 1.651, 23.714], [-2.6, 4.794, 24.018], [-6.554, 3.58, 24.671]]}}, {"contact_face": "(010)", "contact_strains_percent": [1.1, 0.9], "area_angstrom2": 108.7, "formula": "B24Ge65Pd92Si65", "electron_barrier_eV": 0.75, "hole_barrier_eV": 0.28, "interface_energy_J_per_m2": -0.39, "rough_electron_barriers_at_the_semiconductors_upper_and_lower_faces_from_the_field_in_its_middle_eV": [0.81, 0.69], "k_mesh": [6, 2, 1], "largest_force_eV_per_angstrom": 0.04, "relaxation_settled": true, "thickest_mixed_layer_angstrom": 4.4, "contact_atoms": 116, "contact_atoms_over_3.6_angstrom_from_the_semiconductors": 45, "structure_from_the_learned_potential": {"lattice_angstrom": [[0.0, 5.545, 0.0], [-19.603, 0.0, 0.0], [-7.453, 0.634, 38.881]], "species": ["B", "B", "B", "B", "B", "B", "B", "Pd", "Pd", "Pd", "Pd", "B", "Pd", "Pd", "Pd", "Pd", "Pd", "Pd", "Pd", "Pd", "Pd", "Pd", "Pd", "Pd", "Si", "Si", "Si", "Ge", "Ge", "Ge", "Si", "Si", "Pd", "Pd", "Pd", "Ge", "Pd", "Pd", "Pd", "Ge", "Pd", "Pd", "Pd", "Pd", "Si", "Ge", "Si", "Si", "Ge", "Ge", "Si", "Si", "Ge", "Ge", "Si", "Si", "Ge", "Ge", "Ge", "Ge", "Si", "Si", "Ge", "Si", "Si", "Si", "Si", "Si", "Si", "Ge", "Ge", "Ge", "Ge", "Ge", "Si", "Si", "Si", "Si", "Si", "Ge", "Ge", "Ge", "Ge", "Ge", "Si", "Si", "Si", "Si", "Si", "Ge", "Ge", "Ge", "Ge", "Ge", "Si", "Si", "Si", "Si", "Si", "Ge", "Ge", "Ge", "Ge", "Ge", "Si", "Si", "Si", "Si", "Si", "Ge", "Ge", "Ge", "Ge", "Ge", "Si", "Si", "Si", "Si", "Si", "Ge", "Ge", "Ge", "Ge", "Ge", "Si", "Si", "Si", "Si", "Si", "Ge", "Ge", "Ge", "Ge", "Ge", "Si", "Si", "Ge", "Ge", "Ge", "Si", "Si", "Si", "Ge", "Ge", "Ge", "Si", "Ge", "Si", "Ge", "Ge", "Ge", "Pd", "Si", "Si", "Ge", "Pd", "Pd", "Pd", "Pd", "Pd", "Pd", "Ge", "Pd", "Pd", "Si", "Pd", "Ge", "Pd", "Si", "Si", "Ge", "Si", "Ge", "Si", "Pd", "Pd", "Pd", "Pd", "Pd", "Pd", "Pd", "Si", "Pd", "Pd", "Pd", "Pd", "Pd", "Pd", "Pd", "Pd", "B", "B", "B", "B", "B", "B", "B", "B", "Pd", "Pd", "Pd", "Pd", "Pd", "Pd", "Pd", "Pd", "Pd", "Pd", "Pd", "Pd", "Pd", "Pd", "Pd", "Pd", "Pd", "Pd", "Pd", "Pd", "Pd", "Pd", "Pd", "Pd", "B", "B", "B", "B", "B", "B", "B", "B", "Pd", "Pd", "Pd", "Pd", "Pd", "Pd", "Pd", "Pd", "Pd", "Pd", "Pd", "Pd", "Pd", "Pd", "Pd", "Pd"], "cartesian_positions_angstrom": [[-16.536, 2.161, -16.309], [-14.05, 4.993, -16.027], [-1.907, 2.21, -16.293], [-4.26, 4.99, -16.23], [-6.591, 2.172, -16.113], [-19.249, 4.873, -16.251], [-9.528, 4.787, -15.641], [-17.386, 3.987, -15.758], [-7.506, 4.012, -15.634], [-18.332, 1.191, -15.775], [-8.395, 1.153, -15.579], [-11.098, 2.018, -15.449], [-2.471, 4.112, -15.585], [-13.121, 1.215, -15.19], [-3.627, 1.336, -15.432], [-12.36, 3.89, -15.164], [-5.048, 4.607, -14.33], [-9.802, 3.218, -14.149], [-1.022, 1.943, -14.338], [-14.974, 4.77, -14.143], [-16.093, 1.939, -14.221], [-10.464, 0.46, -13.987], [-19.631, 4.717, -14.13], [-6.223, 1.908, -13.976], [-7.497, 5.367, -13.727], [-13.856, 2.782, -13.472], [-18.317, 1.219, -13.453], [-17.268, 4.08, -13.344], [-2.384, 5.419, -13.326], [-12.526, 5.293, -12.995], [-4.185, 1.435, -12.945], [-1.498, 3.16, -12.351], [-8.446, 1.366, -12.139], [-14.401, 0.992, -12.036], [-8.42, 4.134, -11.862], [-10.61, 2.805, -11.832], [-5.859, 5.391, -11.801], [-0.391, 1.026, -11.723], [-3.71, 3.491, -11.656], [-6.279, 2.864, -11.549], [-18.956, 3.688, -11.513], [-17.081, 0.272, -11.428], [-15.864, 3.228, -11.509], [-12.961, 3.57, -11.242], [-15.184, 5.041, -10.098], [-2.328, 1.659, -10.176], [-4.017, 5.441, -10.026], [-7.902, 5.479, -9.945], [-9.939, 1.221, -9.891], [-17.706, 2.164, -10.025], [-19.039, 5.434, -9.899], [-11.857, 5.264, -9.808], [-13.554, 1.408, -9.734], [-5.965, 1.335, -9.614], [-1.966, 2.814, -8.027], [-9.831, 2.66, -7.905], [-3.917, 4.219, -7.914], [-7.896, 4.103, -7.918], [-15.625, 4.189, -7.85], [0.013, 4.239, -7.854], [-13.739, 2.722, -7.754], [-5.876, 2.817, -7.767], [-11.758, 4.07, -7.755], [-17.626, 2.87, -7.765], [-11.733, -0.021, -5.862], [-7.848, -0.045, -5.925], [-3.903, 0.015, -5.91], [-0.037, 0.041, -5.88], [-15.67, 0.002, -5.884], [-13.702, 1.339, -5.828], [-9.781, 1.365, -5.884], [-5.887, 1.368, -5.862], [-1.969, 1.463, -5.965], [-17.64, 1.377, -5.884], [-9.802, 2.772, -3.921], [-5.881, 2.772, -3.921], [-1.96, 2.772, -3.921], [-17.643, 2.772, -3.921], [-13.722, 2.772, -3.921], [-11.762, 4.158, -3.921], [-7.841, 4.158, -3.921], [-3.921, 4.158, -3.921], [0.0, 4.158, -3.921], [-15.682, 4.158, -3.921], [-7.841, 0.0, -1.96], [-3.921, 0.0, -1.96], [0.0, 0.0, -1.96], [-15.682, 0.0, -1.96], [-11.762, 0.0, -1.96], [-9.802, 1.386, -1.96], [-5.881, 1.386, -1.96], [-1.96, 1.386, -1.96], [-17.643, 1.386, -1.96], [-13.722, 1.386, -1.96], [-5.881, 2.772, 0.0], [-1.96, 2.772, 0.0], [-17.643, 2.772, 0.0], [-13.722, 2.772, 0.0], [-9.802, 2.772, 0.0], [-7.841, 4.158, 0.0], [-3.921, 4.158, 0.0], [0.0, 4.158, 0.0], [-15.682, 4.158, 0.0], [-11.762, 4.158, 0.0], [-3.921, 0.0, 1.96], [0.0, 0.0, 1.96], [-15.682, 0.0, 1.96], [-11.762, 0.0, 1.96], [-7.841, 0.0, 1.96], [-5.881, 1.386, 1.96], [-1.96, 1.386, 1.96], [-17.643, 1.386, 1.96], [-13.722, 1.386, 1.96], [-9.802, 1.386, 1.96], [-1.96, 2.772, 3.921], [-17.643, 2.772, 3.921], [-13.722, 2.772, 3.921], [-9.802, 2.772, 3.921], [-5.881, 2.772, 3.921], [-3.921, 4.158, 3.921], [0.0, 4.158, 3.921], [-15.682, 4.158, 3.921], [-11.762, 4.158, 3.921], [-7.841, 4.158, 3.921], [-0.001, -0.005, 5.92], [-15.696, 0.013, 5.93], [-11.764, 0.025, 5.872], [-7.838, -0.049, 5.908], [-3.926, -0.016, 5.867], [-1.964, 1.352, 5.854], [-17.658, 1.409, 5.901], [-13.739, 1.408, 5.897], [-9.785, 1.378, 5.897], [-5.884, 1.348, 5.834], [-1.961, 2.777, 7.76], [-5.791, 2.725, 7.775], [-11.752, 4.172, 7.81], [-3.896, 4.182, 7.831], [-7.799, 4.046, 7.852], [-17.657, 2.838, 7.847], [-13.737, 2.822, 7.853], [-9.815, 2.743, 7.888], [-0.054, 4.198, 7.925], [-15.702, 4.236, 7.957], [-5.464, 1.082, 9.493], [-7.748, 5.478, 9.773], [-13.574, 1.496, 9.858], [-11.8, 5.41, 9.883], [-9.723, 1.3, 9.821], [-17.616, 1.656, 9.921], [-2.055, 1.755, 9.939], [-3.503, 5.188, 10.057], [-0.857, 5.105, 10.092], [-16.26, 5.176, 10.185], [-12.792, 3.558, 11.18], [-4.125, 2.076, 11.342], [-19.511, 1.345, 11.43], [-15.466, 1.659, 11.431], [-17.7, 3.643, 11.535], [-6.062, 0.011, 11.627], [-1.788, 3.576, 11.713], [-8.197, 4.061, 11.708], [-11.245, 1.367, 11.845], [-14.953, 4.427, 12.064], [-4.063, 4.27, 12.286], [-8.456, 1.648, 12.098], [-19.597, 4.804, 12.964], [-6.179, 3.083, 13.005], [-9.853, 5.367, 13.008], [-1.226, 1.818, 13.343], [-11.33, 3.334, 13.309], [-16.343, 3.004, 13.412], [-4.816, 0.814, 13.556], [-14.938, 0.675, 13.594], [-17.281, 5.298, 13.931], [-13.72, 2.675, 14.017], [-2.438, 5.378, 14.08], [-3.368, 2.73, 14.066], [-18.586, 2.465, 14.163], [-12.691, 5.434, 13.971], [-7.601, 5.391, 14.128], [-8.012, 2.323, 14.421], [-5.06, 4.569, 15.392], [-0.107, 4.703, 15.54], [-15.093, 4.623, 15.482], [-11.242, 1.915, 15.358], [-16.031, 1.832, 15.49], [-10.189, 4.658, 15.285], [-5.944, 1.748, 15.537], [-1.253, 1.884, 15.698], [-16.932, 5.508, 16.081], [-14.22, 2.802, 16.12], [-4.164, 2.784, 16.101], [-11.966, 0.041, 15.968], [-1.912, 5.518, 16.234], [-19.077, 2.821, 16.235], [-9.399, 2.745, 15.876], [-6.81, 5.461, 16.135], [-8.553, 0.952, 16.67], [-13.522, 1.032, 16.88], [-18.347, 1.066, 17.054], [-3.578, 1.006, 17.012], [-7.676, 3.71, 16.679], [-12.614, 3.844, 16.856], [-17.463, 3.798, 17.044], [-2.698, 3.828, 17.052], [-6.028, 0.142, 18.044], [-10.972, 0.279, 17.896], [-15.88, 0.277, 18.077], [-1.107, 0.25, 18.231], [-5.247, 3.01, 17.967], [-10.152, 3.0, 17.886], [-15.059, 3.022, 18.097], [-0.307, 3.043, 18.23], [-8.605, 5.056, 19.216], [-13.49, 5.06, 19.398], [-18.348, 5.082, 19.547], [-3.61, 5.036, 19.532], [-7.628, 2.26, 19.215], [-12.538, 2.302, 19.345], [-17.399, 2.306, 19.544], [-2.67, 2.279, 19.535], [-6.664, 4.18, 19.471], [-11.528, 4.236, 19.216], [-16.376, 4.251, 19.457], [-1.643, 4.198, 19.627], [-4.618, 1.408, 19.252], [-9.595, 1.454, 19.31], [-14.513, 1.438, 19.486], [-19.356, 1.479, 19.613], [-5.215, 2.974, 20.644], [-10.194, 3.053, 20.624], [-15.034, 3.061, 20.814], [-0.323, 3.028, 20.963], [-6.022, 0.266, 20.704], [-10.955, 0.262, 20.634], [-15.832, 0.279, 20.806], [-1.057, 0.247, 20.954], [-8.576, 1.099, 21.739], [-13.375, 1.069, 21.885], [-18.267, 1.049, 22.08], [-3.534, 1.021, 21.992], [-7.704, 3.81, 21.695], [-12.504, 3.843, 21.903], [-17.51, 3.827, 21.994], [-2.635, 3.784, 22.154]]}, "structure_relaxed_in_r2scan": {"lattice_angstrom": [[0.0, 5.545, 0.0], [-19.603, 0.0, 0.0], [-7.506, 0.534, 38.86]], "species": ["B", "B", "B", "B", "B", "B", "B", "Pd", "Pd", "Pd", "Pd", "B", "Pd", "Pd", "Pd", "Pd", "Pd", "Pd", "Pd", "Pd", "Pd", "Pd", "Pd", "Pd", "Si", "Si", "Si", "Ge", "Ge", "Ge", "Si", "Si", "Pd", "Pd", "Pd", "Ge", "Pd", "Pd", "Pd", "Ge", "Pd", "Pd", "Pd", "Pd", "Si", "Ge", "Si", "Si", "Ge", "Ge", "Si", "Si", "Ge", "Ge", "Si", "Si", "Ge", "Ge", "Ge", "Ge", "Si", "Si", "Ge", "Si", "Si", "Si", "Si", "Si", "Si", "Ge", "Ge", "Ge", "Ge", "Ge", "Si", "Si", "Si", "Si", "Si", "Ge", "Ge", "Ge", "Ge", "Ge", "Si", "Si", "Si", "Si", "Si", "Ge", "Ge", "Ge", "Ge", "Ge", "Si", "Si", "Si", "Si", "Si", "Ge", "Ge", "Ge", "Ge", "Ge", "Si", "Si", "Si", "Si", "Si", "Ge", "Ge", "Ge", "Ge", "Ge", "Si", "Si", "Si", "Si", "Si", "Ge", "Ge", "Ge", "Ge", "Ge", "Si", "Si", "Si", "Si", "Si", "Ge", "Ge", "Ge", "Ge", "Ge", "Si", "Si", "Ge", "Ge", "Ge", "Si", "Si", "Si", "Ge", "Ge", "Ge", "Si", "Ge", "Si", "Ge", "Ge", "Ge", "Pd", "Si", "Si", "Ge", "Pd", "Pd", "Pd", "Pd", "Pd", "Pd", "Ge", "Pd", "Pd", "Si", "Pd", "Ge", "Pd", "Si", "Si", "Ge", "Si", "Ge", "Si", "Pd", "Pd", "Pd", "Pd", "Pd", "Pd", "Pd", "Si", "Pd", "Pd", "Pd", "Pd", "Pd", "Pd", "Pd", "Pd", "B", "B", "B", "B", "B", "B", "B", "B", "Pd", "Pd", "Pd", "Pd", "Pd", "Pd", "Pd", "Pd", "Pd", "Pd", "Pd", "Pd", "Pd", "Pd", "Pd", "Pd", "Pd", "Pd", "Pd", "Pd", "Pd", "Pd", "Pd", "Pd", "B", "B", "B", "B", "B", "B", "B", "B", "Pd", "Pd", "Pd", "Pd", "Pd", "Pd", "Pd", "Pd", "Pd", "Pd", "Pd", "Pd", "Pd", "Pd", "Pd", "Pd"], "cartesian_positions_angstrom": [[-16.535, 2.235, -16.273], [-14.005, 5.062, -16.025], [-1.732, 2.306, -16.281], [-4.199, 5.056, -16.24], [-6.528, 2.239, -16.014], [-19.195, 5.006, -16.252], [-9.48, 4.894, -15.579], [-17.326, 4.12, -15.78], [-7.46, 4.085, -15.505], [-18.384, 1.354, -15.749], [-8.29, 1.242, -15.379], [-11.116, 2.116, -15.448], [-2.413, 4.194, -15.608], [-13.112, 1.298, -15.219], [-3.525, 1.449, -15.677], [-12.363, 3.978, -15.122], [-4.828, 4.929, -14.206], [-9.834, 3.31, -14.16], [-1.06, 2.094, -14.214], [-14.922, 4.85, -14.138], [-16.124, 2.054, -14.196], [-10.532, 0.574, -13.937], [-19.593, 4.868, -14.166], [-5.875, 2.13, -13.903], [-7.146, 5.483, -13.691], [-13.878, 2.825, -13.488], [-18.407, 1.432, -13.381], [-17.226, 4.274, -13.368], [-2.374, 5.134, -13.092], [-12.553, 5.406, -12.809], [-3.598, 1.681, -13.309], [-1.7, 2.948, -12.008], [-8.347, 1.337, -12.22], [-14.611, 1.09, -12.027], [-8.433, 4.126, -11.922], [-10.572, 2.555, -11.904], [-5.969, 5.336, -11.602], [-0.512, 0.867, -11.707], [-3.935, 3.504, -11.633], [-6.386, 2.811, -11.462], [-18.949, 3.399, -11.746], [-17.405, 0.266, -11.265], [-15.61, 3.652, -11.554], [-12.847, 3.383, -11.279], [-15.49, 5.35, -9.888], [-2.354, 1.498, -10.039], [-4.096, 5.383, -9.946], [-7.92, 5.43, -9.921], [-9.964, 1.149, -9.872], [-17.268, 2.368, -10.134], [-19.325, 5.006, -10.048], [-11.908, 5.229, -9.874], [-13.602, 1.368, -9.728], [-6.019, 1.322, -9.511], [-1.999, 2.727, -7.946], [-9.845, 2.626, -7.902], [-3.93, 4.175, -7.867], [-7.913, 4.072, -7.905], [-15.649, 4.227, -7.769], [-0.032, 4.162, -7.838], [-13.748, 2.755, -7.782], [-5.891, 2.808, -7.694], [-11.758, 4.068, -7.796], [-17.611, 2.873, -7.798], [-11.746, -0.028, -5.88], [-7.874, -0.053, -5.923], [-3.919, -0.002, -5.888], [-0.027, 0.019, -5.888], [-15.664, 0.037, -5.829], [-13.7, 1.368, -5.849], [-9.801, 1.355, -5.875], [-5.906, 1.336, -5.834], [-1.979, 1.411, -5.914], [-17.641, 1.38, -5.904], [-9.802, 2.772, -3.921], [-5.881, 2.772, -3.921], [-1.96, 2.772, -3.921], [-17.643, 2.772, -3.921], [-13.722, 2.772, -3.921], [-11.762, 4.158, -3.921], [-7.841, 4.158, -3.921], [-3.921, 4.158, -3.921], [0.0, 4.158, -3.921], [-15.682, 4.158, -3.921], [-7.841, 0.0, -1.96], [-3.921, 0.0, -1.96], [0.0, 0.0, -1.96], [-15.682, 0.0, -1.96], [-11.762, 0.0, -1.96], [-9.802, 1.386, -1.96], [-5.881, 1.386, -1.96], [-1.96, 1.386, -1.96], [-17.643, 1.386, -1.96], [-13.722, 1.386, -1.96], [-5.881, 2.772, 0.0], [-1.96, 2.772, 0.0], [-17.643, 2.772, 0.0], [-13.722, 2.772, 0.0], [-9.802, 2.772, 0.0], [-7.841, 4.158, 0.0], [-3.921, 4.158, 0.0], [0.0, 4.158, 0.0], [-15.682, 4.158, 0.0], [-11.762, 4.158, 0.0], [-3.921, 0.0, 1.96], [0.0, 0.0, 1.96], [-15.682, 0.0, 1.96], [-11.762, 0.0, 1.96], [-7.841, 0.0, 1.96], [-5.881, 1.386, 1.96], [-1.96, 1.386, 1.96], [-17.643, 1.386, 1.96], [-13.722, 1.386, 1.96], [-9.802, 1.386, 1.96], [-1.96, 2.772, 3.921], [-17.643, 2.772, 3.921], [-13.722, 2.772, 3.921], [-9.802, 2.772, 3.921], [-5.881, 2.772, 3.921], [-3.921, 4.158, 3.921], [0.0, 4.158, 3.921], [-15.682, 4.158, 3.921], [-11.762, 4.158, 3.921], [-7.841, 4.158, 3.921], [0.003, -0.004, 5.927], [-15.697, 0.014, 5.921], [-11.752, 0.033, 5.849], [-7.827, -0.037, 5.888], [-3.907, -0.014, 5.862], [-1.952, 1.37, 5.864], [-17.654, 1.412, 5.892], [-13.735, 1.397, 5.883], [-9.779, 1.378, 5.899], [-5.868, 1.344, 5.824], [-1.954, 2.793, 7.776], [-5.787, 2.72, 7.766], [-11.747, 4.182, 7.774], [-3.902, 4.2, 7.836], [-7.799, 4.045, 7.815], [-17.658, 2.821, 7.844], [-13.728, 2.824, 7.818], [-9.816, 2.75, 7.887], [-0.033, 4.214, 7.96], [-15.692, 4.236, 7.954], [-5.44, 1.055, 9.454], [-7.748, 5.463, 9.726], [-13.5, 1.58, 9.848], [-11.789, 5.447, 9.815], [-9.692, 1.306, 9.827], [-17.555, 1.651, 9.915], [-2.044, 1.746, 9.93], [-3.5, 5.2, 10.058], [-0.84, 5.135, 10.119], [-16.148, 5.248, 10.152], [-12.785, 3.663, 11.168], [-4.128, 2.089, 11.322], [-19.493, 1.471, 11.392], [-15.356, 1.655, 11.469], [-17.675, 3.699, 11.474], [-6.061, -0.032, 11.568], [-1.783, 3.59, 11.73], [-8.192, 4.021, 11.635], [-11.201, 1.364, 11.836], [-14.972, 4.438, 12.106], [-4.045, 4.269, 12.286], [-8.408, 1.65, 12.141], [-19.598, 4.915, 12.902], [-6.183, 3.106, 12.998], [-9.8, 5.346, 12.946], [-1.246, 1.79, 13.319], [-11.412, 3.346, 13.26], [-16.39, 2.92, 13.32], [-4.857, 0.794, 13.514], [-14.978, 0.691, 13.647], [-17.244, 5.213, 13.957], [-13.791, 2.709, 14.088], [-2.466, 5.359, 14.078], [-3.376, 2.679, 14.062], [-18.623, 2.494, 14.094], [-12.736, 5.449, 13.908], [-7.575, 5.397, 14.114], [-7.985, 2.302, 14.446], [-5.05, 4.562, 15.401], [-0.094, 4.716, 15.536], [-15.062, 4.707, 15.594], [-11.239, 1.888, 15.272], [-16.112, 1.89, 15.51], [-10.266, 4.621, 15.205], [-5.916, 1.748, 15.539], [-1.252, 1.894, 15.695], [-16.934, 5.528, 16.102], [-14.287, 2.804, 16.175], [-4.13, 2.792, 16.096], [-12.007, 0.039, 15.942], [-1.916, 5.521, 16.215], [-19.059, 2.832, 16.193], [-9.434, 2.748, 15.867], [-6.804, 5.463, 16.124], [-8.548, 0.966, 16.652], [-13.5, 1.06, 16.935], [-18.341, 1.09, 17.07], [-3.533, 1.045, 17.064], [-7.723, 3.724, 16.643], [-12.64, 3.834, 16.87], [-17.497, 3.829, 17.085], [-2.724, 3.858, 17.078], [-6.001, 0.125, 18.018], [-10.954, 0.246, 17.853], [-15.885, 0.268, 18.138], [-1.079, 0.238, 18.234], [-5.28, 3.0, 17.956], [-10.186, 2.954, 17.876], [-15.091, 3.01, 18.165], [-0.32, 3.042, 18.226], [-8.599, 4.999, 19.176], [-13.509, 5.001, 19.419], [-18.334, 5.032, 19.565], [-3.609, 4.995, 19.523], [-7.639, 2.218, 19.196], [-12.565, 2.245, 19.377], [-17.423, 2.255, 19.566], [-2.66, 2.23, 19.545], [-6.64, 4.169, 19.44], [-11.548, 4.193, 19.148], [-16.377, 4.22, 19.527], [-1.64, 4.179, 19.638], [-4.607, 1.396, 19.229], [-9.602, 1.421, 19.329], [-14.532, 1.405, 19.55], [-19.384, 1.456, 19.575], [-5.222, 2.969, 20.629], [-10.22, 3.049, 20.6], [-15.087, 3.018, 20.896], [-0.335, 3.003, 20.953], [-6.017, 0.29, 20.672], [-10.965, 0.225, 20.581], [-15.838, 0.247, 20.87], [-1.031, 0.227, 20.945], [-8.573, 1.096, 21.664], [-13.384, 1.056, 21.889], [-18.234, 1.062, 22.105], [-3.522, 1.044, 21.975], [-7.708, 3.852, 21.628], [-12.586, 3.866, 21.892], [-17.547, 3.837, 22.016], [-2.7, 3.799, 22.08]]}}], "notes_on_the_results": {"notes": ["in all of its cells the two crystals have mixed, so the interface isn't abrupt: the barrier there is that of the mixed layer found, and not of the contact's own crystal and face, and the interface energy includes the heat of that reaction, as far as this thin cell and short search let it go", "the search could add or remove atoms at the chemical potentials given, as if from a reservoir, and the interface energy includes what that gained; had the two crystals been their only source, with pure elements left over, the same cells would give −0.18 J/m², or less if those elements reacted in turn"]}, "run_times": ["structure search with the learned potential PET-MAD, 2 runs (109 to 246 atoms): 788 to 2,272 s each on 16 vCPUs (AMD EPYC).", "r²SCAN relaxation in our DFT code (109 atoms): 119 s on 16 vCPUs (AMD EPYC).", "r²SCAN single point in our DFT code (109 atoms): 353 s on 16 vCPUs (AMD EPYC).", "r²SCAN relaxation in our DFT code (246 atoms): 672 s on 60 vCPUs (Intel Xeon).", "r²SCAN single point in our DFT code (246 atoms): 374 s on 60 vCPUs (Intel Xeon)."]}